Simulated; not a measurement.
{"formula": "Mg4ZnSn", "space_group": "R-3m", "property": "Mössbauer parameters", "of": {"nucleus": "119Sn"}, "method": {"name": "r²SCAN", "program": "dft", "known_error": "In our tests its isomer shifts missed 27 measured ones by 0.12 mm/s on average, and its splittings were typically a quarter off, and too large for tin(II)."}, "notes": ["The parameters are for atoms at rest. Velocities are for the γ ray of 23.87 keV. The splitting has the sign of eQVzz, for the excited level's tabulated quadrupole moment Q of −132 mb (Stone, IAEA, INDC(NDS)-0833, 2021).", "The isomer shift is against CaSnO₃ or SnO₂, from the density at the nucleus by a straight line that is fitted to the measured shifts of 27 sites. How well it ranks similar crystals hasn't been tested.", "Spin–orbit coupling is left out, which can move the gradients at and beside Sn. In our tests it moved some heavy elements' by next to nothing, and Bi's in Bi₂Se₃ by over half."], "structure": {"cell": {"a": 4.662, "c": 22.971}, "sites": [["Mg", "6c", 0, 0, 0.1201], ["Mg", "6c", 0, 0, 0.3709], ["Zn", "3a", 0, 0, 0], ["Sn", "3b", 0, 0, 0.5]], "relaxed_in": "r²SCAN", "starting_structure": "a calculated one from the Alexandria database"}, "values": {"sites": {"Sn": {"isomer_shift_mm_per_s": 1.87, "quadrupole_splitting_mm_per_s": -0.83, "Vzz_1e21_V_per_m2": 9.97, "asymmetry": 0, "Vzz_axis": "along c (towards a neighbouring Mg)"}}}, "ground_state": {"method": "r²SCAN", "program": "dft", "energy_above_hull_meV_per_atom": 95, "magnetic_order": "none"}, "notes_on_the_results": {"notes": ["By Löwdin's projections, Sn's valence shell holds 1.75 s and 4.55 p electrons, of which the p orbital along the axis of Vzz holds 1.44 electrons, and the two across it 1.56 each on average. These counts move charge from anions to cations, so they compare only between sites with like neighbours, and to about 0.03 electron. In our tests an imbalance of under 0.2 electron followed the gradient poorly. In a few test crystals an s electron was worth about +3.6 mm/s of shift, and a p electron −0.4."]}, "run_times": {"this_property": ["r²SCAN single point with electric field gradients (6 atoms, 2,916 k-points): 9 s on 16 vCPUs (AMD EPYC).", "r²SCAN single point with electric field gradients (6 atoms, 1,372 k-points): 10 s on 4 vCPUs (AMD EPYC).", "r²SCAN single point (6 atoms, 784 k-points): 14 s on 4 vCPUs (AMD EPYC).", "Together these used 4.0 vCPU-minutes."]}}